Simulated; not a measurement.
{"formula": "YHfAu4", "space_group": "P4/mmm", "property": "orbital make-up of the electronic states", "method": {"name": "r²SCAN, with Löwdin's projections of the states", "program": "our DFT code", "known_error": "In our tests on 61 crystals, our DFT code and VASP agreed within 0.05 eV on a centre and 1 point on a share nine times in ten, but another choice of orbitals often changes a share by 10 to 60% of itself, and typically moves a centre by 0.1 eV, or by 0.3 for an early metal's d and 0.7 for a metal's p."}, "notes": ["Our DFT code projects the states on free atoms' orbitals, made orthogonal by Löwdin's method, and our own script averages over energy, so counts and shares are approximate.", "A shell's centre is the mean energy of the middle 80% of its filled states, over all its element's atoms, and its marks are the means around their 10% and 90% points. Its count includes its share of the bonds, so a formally empty shell has one too.", "Energies are from the Fermi level, and states are counted down to −12 eV, or −17 for Y 4d and Hf 5d. A shell may have gaps between its marks, so its centre is a mean and needn't be a level. Weight in a distant band can pull a mark far out, and the centre too.", "Densities of states are of both spins, and are converged to about 5%, except beside narrow peaks and in dips. Those at the Fermi level are averaged over about 0.1 eV, so beside a steep edge they take in its tail.", "The rest of the states lies in shells that aren't named, such as most elements' outer s, or in no orbital, as between the atoms. Most metals' empty p shells aren't projected on, so their neighbours' counts and shares take in part of that weight.", "The d shell of Y is wide enough to take in part of the neighbours' states, so its weight in the filled states and at the Fermi level can be too high.", "These states are calculated without spin–orbit coupling, which would split Au 5d and Hf 5d."], "structure": {"cell": {"a": 3.623, "c": 8.908}, "sites": [["Y", "1a", 0, 0, 0], ["Hf", "1d", 0.5, 0.5, 0.5], ["Au", "2g", 0, 0, 0.341], ["Au", "2h", 0.5, 0.5, 0.1762]], "relaxed_in": "r²SCAN", "starting_structure": "a calculated one from the Open Quantum Materials Database"}, "values": {"filled_shells": {"Y 4d": {"electrons_per_atom": 2.3, "centre_eV": -3.04, "lower_mark_eV": -6.4, "upper_mark_eV": -0.5}, "Hf 5d": {"electrons_per_atom": 3.1, "centre_eV": -3.29, "lower_mark_eV": -6.8, "upper_mark_eV": -0.4}, "Au 5d": {"electrons_per_atom": 9.6, "centre_eV": -5.2, "lower_mark_eV": -6.6, "upper_mark_eV": -3.8}}, "states_at_the_fermi_level_per_eV_per_atom": 0.25, "mean_states_per_eV_per_atom_in_ranges_from_the_fermi_level": {"−1.5 to 0 eV": 0.36, "−0.3 to 0 eV": 0.34, "0 to 0.3 eV": 0.24, "0 to 1.5 eV": 0.45}, "shares_at_the_fermi_level_percent": {"Hf 5d": 40, "Y 4d": 17, "Au 5d": 9, "the rest": 34}, "states_at_the_fermi_level_per_eV_per_atom_of_its_element": {"Y 4d": 0.26, "Hf 5d": 0.61, "Au 5d": 0.033}}, "ground_state": {"method": "r²SCAN", "program": "our DFT code", "energy_above_hull_meV_per_atom": 3, "magnetic_order": "none"}, "notes_on_the_results": {"notes": ["Within 1.5 eV of the Fermi level the density of states, per eV and atom and averaged over about 0.1 eV, is highest (0.74) at the upper end of that range. Within 1.5 eV of the Fermi level it is lowest (0.24) at +0.15 eV."]}, "run_times": {"this_property": ["Our DFT code, r²SCAN single point with density of states (6 atoms, 400 k-points, 2,592-point k-mesh for the density of states): 45 s on 4 vCPUs (AMD EPYC)."]}}